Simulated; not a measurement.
{"formula": "BaZr(BO3)2", "space_group": "R-3", "property": "electronic permittivity and Born charges", "method": {"name": "HSE06 perturbation theory, with the ions held, on the structure from r²SCAN", "program": "dft", "known_error": "In our tests of HSE06 on 19 crystals without moments, the electronic permittivity was typically 2% from the measured one, and at worst 35% too low."}, "notes": ["The indices and the reflectance, at normal incidence, hold well below the gap and above the vibrations, and the polarisability is by Clausius and Mossotti's relation. A single permittivity is a mean over directions, and the single index and the reflectance follow from the mean electronic permittivity. The principal indices are listed lowest first, and the birefringence is their spread.", "Tensors have x along a and y in the plane of a and b, and a Born tensor is that of the atom at its site's listed position, with a row for each direction of the field.", "The structure's stability wasn't tested in HSE06.", "The remaining notes are on the crystal's structure and ground state.", "The gap in r²SCAN is typically 20 to 30% too narrow, by our tests."], "structure": {"cell": {"a": 5.182, "c": 16.957}, "sites": [["Ba", "3a", 0, 0, 0], ["Zr", "3b", 0, 0, 0.5], ["B", "6c", 0, 0, 0.2384], ["O", "18f", 0.0345, 0.4619, 0.9066]], "relaxed_in": "r²SCAN", "starting_structure": "a calculated one from the Alexandria database"}, "values": {"electronic_permittivity": 3.13, "refractive_index": 1.77, "principal_refractive_indices": [1.679, 1.814, 1.814], "birefringence": 0.135, "reflectance_below_the_gap": 0.077, "electronic_polarisability_Å3_per_formula_unit": 13.0, "electronic_permittivity_tensor": [[3.29, 0, 0], [0, 3.29, 0], [0, 0, 2.82]], "born_charges_e": [{"site": "Ba", "mean": 2.75, "tensor": [[2.69, -0.03, 0], [0.03, 2.69, 0], [0, 0, 2.88]]}, {"site": "Zr", "mean": 5.22, "tensor": [[5.47, -0.28, 0], [0.28, 5.47, 0], [0, 0, 4.7]]}, {"site": "B", "mean": 2.42, "tensor": [[3.31, 0.17, 0], [-0.17, 3.31, 0], [0, 0, 0.63]]}, {"site": "O", "mean": -2.13, "tensor": [[-2.83, -0.79, -0.74], [-0.77, -2.1, -0.16], [-0.53, -0.02, -1.47]]}]}, "ground_state": {"method": "r²SCAN", "program": "dft", "energy_above_hull_meV_per_atom": 0, "magnetic_order": "none"}, "run_times": {"this_property": ["HSE06 single point (10 atoms, 25 k-points): 7 s on 16 vCPUs (Intel Xeon).", "HSE06 DFPT permittivity and Born charges with their ground state (10 atoms, 25 k-points, further k-points of its own for the field's response): 17 s on 16 vCPUs (AMD EPYC).", "Together these used 6.4 vCPU-minutes."]}}